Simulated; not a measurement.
{"formula": "CaGa3(BO3)4", "space_group": "R32", "property": "plasma frequency and Fermi velocity", "method": {"name": "r²SCAN", "program": "The DFT code and BoltzTraP2 26.3.1", "known_error": "In our tests on 28 metals, its plasma frequencies missed the measured ones by 13% in the median and were mostly too high, most of all in the magnets Fe and FeSn, at 1.7 and 2.6 times the measured."}, "notes": ["BoltzTraP2 interpolated the bands from 344 irreducible k-points. The sums over the Fermi surface are at 300 K, without spin–orbit coupling. The plasma frequency is Drude's, unscreened. All electrons are taken to have one mean free path λ, which isn't calculated. Correlations that make electrons heavier are left out.", "These are the figures of the magnetic order that is given, and can change much with that order.", "The remaining notes are on the crystal's structure and ground state.", "Without a U, r²SCAN can turn an insulating oxide or halide with moments into a metal.", "r²SCAN can give a metal moments that are too large, or that the real one lacks, and can choose the wrong order."], "caution": "The crystal's structure or ground state is in some doubt; see the notes after the results.", "values": {"plasma_frequency_eV": 0.6, "rms_fermi_velocity_1e5_m_per_s": 0.86, "resistivity_times_mean_free_path_1e-16_ohm_m2": 132, "lowest_plasma_frequency_eV": 0.34, "highest_plasma_frequency_eV": 0.69, "resistivity_times_mean_free_path_along_best_axis_1e-16_ohm_m2": 100, "resistivity_times_mean_free_path_along_worst_axis_1e-16_ohm_m2": 360, "spin_polarisation_of_current_percent": -100}, "structure": {"cell": {"a": 9.446, "c": 7.543}, "sites": [["Ca", "3a", 0, 0, 0], ["Ga", "9d", 0.5528, 0, 0], ["B", "3b", 0, 0, 0.5], ["B", "9e", 0.4439, 0, 0.5], ["O", "9e", 0.5904, 0, 0.5], ["O", "9e", 0.8548, 0, 0.5], ["O", "18f", 0.0292, 0.2162, 0.1884]], "relaxed_in": "r²SCAN", "starting_structure": "a calculated one from the Alexandria database"}, "ground_state": {"method": "r²SCAN", "program": "dft", "energy_above_hull_meV_per_atom": 62, "magnetic_order": "ferromagnetic", "kind_of_order_is_decided_in_this_method": false}, "notes_on_the_results": {"notes": ["The plasma frequency is 0.69 eV in the ab plane and 0.34 along c, with a root mean square of 0.60.", "The resistivity times λ is 100 × 10⁻¹⁶ Ω m² in the ab plane and 360 along c, with a harmonic mean of 132.", "The mean plasma frequency is 0.01 eV for the majority spin and 0.60 eV for the minority spin, which add in squares. In these sums the two spins have 0.00 and 0.18 states per eV and atom. With one relaxation time, the current's spin polarisation is 100%, in favour of the minority spin.", "The remaining notes are on the crystal's structure and ground state.", "The magnetic order is undecided, since a rougher run with opposed spins, which are slight within the atomic spheres, ended near or below parallel spins and wasn't followed up.", "The ground state's Fermi level lies about 0.2 eV below a gap of about 5.4 eV, with 1 hole between them for every 20 atoms. A functional without exact exchange, or a high symmetry, can spread out a carrier that the real crystal traps."]}, "run_times": {"this_property": ["r²SCAN single point with band energies, 5 runs (20 atoms, 8×8×8 k-mesh, spin-polarised): from 26 s (bands at 55 k-points) to 65 s (bands at 320 k-points) on 16 vCPUs (AMD EPYC), summing to 4.1 min.", "BoltzTraP2, band interpolation and Boltzmann transport, 3 runs (20 atoms, 10 bands): from 4 s (55 irreducible k-points) to 5 s (146 irreducible k-points) on 4 vCPUs (AMD EPYC), summing to 13 s.", "Together these used 66 vCPU-minutes."]}}